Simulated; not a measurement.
{"formula": "KAgCo2Cl6", "space_group": "C2/c", "property": "magnetic ground state among collinear orders", "method": {"name": "r²SCAN+U+rVV10 (U = 2.3 eV on Co)", "program": "dft", "known_error": "On oxides and halides with a U in our tests, it told rightly whether a magnet has a net moment or is an antiferromagnet in 158 of 184, missed measured ordered moments by 0.3 μB on average, and gave an order to 10 of 11 that really have none. Its competing phases and elements may have used any of our builds. Put on one zero, their energies agreed within 0.13 meV per atom in nine of ten, but about one magnetic run in fifty ended in another state."}, "notes": ["The moments are spins alone, and a site's is that within a sphere whose radius is about 0.4 of its atom's shortest bond.", "A label such as Cl1 counts that element's sites, in the structure's order.", "In our tests on five chlorides and bromides, the gap in r²SCAN with a U was up to 1.5 eV too narrow."], "caution": "Some of these results are doubtful; see the notes after them.", "structure": {"cell": {"a": 13.126, "b": 11.291, "c": 6.993, "beta": 106.27}, "sites": [["K", "4e", 0, 0.1866, 0.25], ["Ag", "4e", 0, 0.603, 0.25], ["Co", "8f", 0.2138, 0.0933, 0.7552], ["Cl", "8f", 0.1089, 0.4109, 0.1384], ["Cl", "8f", 0.1341, 0.0389, 0.0009], ["Cl", "8f", 0.1541, 0.2749, 0.6523]], "relaxed_in": "r²SCAN+U+rVV10 (U = 2.3 eV on Co)", "starting_structure": "a calculated one from the Alexandria database"}, "values": {"magnetic_order": "antiferromagnetic", "kind_of_order_is_decided_in_this_method": true, "net_moment_μB_per_formula_unit": 0.0, "site_moments_μB": {"Co": [2.56, -2.56], "Cl1": [0.04, -0.04], "Cl3": [0.05, -0.05]}, "list_of_orders": [{"order": "the ground state's order (spins opposed in all of the Co–Co pairs at 4.08 Å, all at 4.83 Å and none at 5.59 Å)", "energy_meV_per_magnetic_atom": -13.0}, {"order": "spins opposed in all of the Co–Co pairs at 4.08 Å, none at 4.83 Å and all at 5.59 Å", "energy_meV_per_magnetic_atom": -12.8}, {"order": "spins opposed in all of the Co–Co pairs at 4.08 Å, all at 4.83 Å and all at 5.59 Å", "energy_meV_per_magnetic_atom": -12.5}, {"order": "spins opposed in all of the Co–Co pairs at 4.08 Å, none at 4.83 Å and none at 5.59 Å", "energy_meV_per_magnetic_atom": -12.3}, {"order": "parallel spins", "energy_meV_per_magnetic_atom": 0}]}, "ground_state": {"method": "r²SCAN+U+rVV10", "program": "dft", "energy_above_hull_meV_per_atom": 42}, "notes_on_the_results": {"notes": ["By their coarse meshes of k-points, the list's energies can be several meV off.", "Spins are opposed in all of the Co–Co pairs at 4.08 Å and in all at 4.83 Å. The spins form alternating (001) layers, 3.4 Å apart.", "This is the lowest state found from 11 collinear starts. The list's distances and energies, per Co, are from rougher runs with fewer k-points, on the structure relaxed from parallel spins. With the full k-points, and relaxed only where that promised a gain, this state lies 13.0 meV per Co below parallel spins. Relaxing this order promised next to no gain, so its structure is the one to which the parallel start relaxed. The list leaves out further states, from −6.7 up.", "The electrons with a U may settle in several states, and this is the lowest that a search found in this cell."]}}